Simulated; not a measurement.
{"formula": "LiIn2SnBr5", "space_group": "Cmc2_1", "property": "Mössbauer parameters", "of": {"nucleus": "119Sn"}, "method": {"name": "r²SCAN+rVV10", "program": "dft", "known_error": "In our tests its isomer shifts missed 27 measured ones by 0.12 mm/s on average, and its splittings were typically a quarter off, and too large for tin(II)."}, "notes": ["The parameters are for atoms at rest. Velocities are for the γ ray of 23.87 keV. The splitting has the sign of eQVzz, for the excited level's tabulated quadrupole moment Q of −132 mb (Stone, IAEA, INDC(NDS)-0833, 2021).", "The isomer shift is against CaSnO₃ or SnO₂, from the density at the nucleus by a straight line that is fitted to the measured shifts of 27 sites. How well it ranks similar crystals hasn't been tested.", "Spin–orbit coupling is left out, which can move the gradients at and beside In and Sn. In our tests it moved some heavy elements' by next to nothing, and Bi's in Bi₂Se₃ by over half.", "The remaining notes are on the crystal's structure and ground state.", "The gap of a halide in r²SCAN+rVV10 is typically 25 to 35% too narrow, by our tests."], "caution": "The crystal's structure or ground state is in some doubt; see the notes after the results.", "values": {"sites": {"Sn": {"isomer_shift_mm_per_s": 4.01, "quadrupole_splitting_mm_per_s": 0.49, "Vzz_1e21_V_per_m2": -5.79, "asymmetry": 0.41, "Vzz_axis": "along b (towards a neighbouring Br)"}}}, "structure": {"cell": {"a": 4.384, "b": 18.796, "c": 13.323}, "sites": [["Li", "4a", 0, 0.0397, 0], ["In", "4a", 0, 0.3731, 0.0802], ["In", "4a", 0, 0.4026, 0.7324], ["Sn", "4a", 0, 0.3111, 0.369], ["Br", "4a", 0, 0.017, 0.6694], ["Br", "4a", 0, 0.1673, 0.404], ["Br", "4a", 0, 0.1751, 0.0236], ["Br", "4a", 0, 0.2202, 0.7254], ["Br", "4a", 0, 0.4931, 0.42]], "relaxed_in": "r²SCAN+rVV10", "starting_structure": "a calculated one from the Alexandria database"}, "ground_state": {"method": "r²SCAN+rVV10", "program": "dft", "energy_above_hull_meV_per_atom": 32, "magnetic_order": "none"}, "notes_on_the_results": {"notes": ["By Löwdin's projections, Sn's valence shell holds 1.93 s and 1.48 p electrons, of which the p orbital along the axis of Vzz holds 0.52 electrons, and the two across it 0.48 each on average. These counts move charge from anions to cations, so they compare only between sites with like neighbours, and to about 0.03 electron. In our tests an imbalance of under 0.2 electron followed the gradient poorly. In a few test crystals an s electron was worth about +3.6 mm/s of shift, and a p electron −0.4.", "The remaining notes are on the crystal's structure and ground state.", "The crystal's relaxation moved far from the starting structure."]}, "run_times": {"this_property": ["r²SCAN+rVV10 single point with electric field gradients (18 atoms, 80 k-points): 22 s on 16 vCPUs (Intel Xeon).", "r²SCAN+rVV10 single point (18 atoms, 80 k-points): 40 s on 16 vCPUs (Intel Xeon).", "Together these used 17 vCPU-minutes."]}}